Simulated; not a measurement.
{"formula": "CaYGa6", "space_group": "Pmm2", "property": "electric field gradients and quadrupole couplings", "method": {"name": "r²SCAN", "program": "dft", "known_error": "In our tests on 74 crystals, 83 quadrupole couplings of various elements lay typically 10% from the measured ones, and within 25% four times in five, though small ones can be far off."}, "notes": ["The gradients are for atoms at rest. Vzz is the tensor's principal value of largest size. A coupling is the size of eQVzz/h, for the isotope's tabulated quadrupole moment Q (Stone, IAEA, INDC(NDS)-0833, 2021). A site's number counts its element's sites in the structure's order."], "caution": "Some of these results are doubtful; see the notes after them.", "values": {"sites": {"Ca": {"Vzz_1e21_V_per_m2": 0.75, "asymmetry": 0.2, "isotope": "43Ca", "quadrupole_coupling_size_MHz": 0.743, "highest_NQR_line_MHz": 0.158}, "Y": {"Vzz_1e21_V_per_m2": -1.25, "asymmetry": 0.59}, "Ga1": {"Vzz_1e21_V_per_m2": -1.01, "asymmetry": 0.25, "Vzz_axis": "along c", "isotope": "69Ga", "quadrupole_coupling_size_MHz": 4.18, "highest_NQR_line_MHz": 2.11}, "Ga2": {"Vzz_1e21_V_per_m2": -1.61, "asymmetry": 0.22, "Vzz_axis": "along b", "isotope": "69Ga", "quadrupole_coupling_size_MHz": 6.64, "highest_NQR_line_MHz": 3.35}, "Ga3": {"Vzz_1e21_V_per_m2": 3.61, "asymmetry": 0.79, "Vzz_axis": "towards a neighbouring Ga", "isotope": "69Ga", "quadrupole_coupling_size_MHz": 14.9, "highest_NQR_line_MHz": 8.21}, "Ga4": {"Vzz_1e21_V_per_m2": -3.52, "asymmetry": 0.68, "Vzz_axis": "at 73° to its shortest bond (to Ga)", "isotope": "69Ga", "quadrupole_coupling_size_MHz": 14.6, "highest_NQR_line_MHz": 7.82}}}, "structure": {"cell": {"a": 4.369, "b": 5.955, "c": 6.072}, "sites": [["Ca", "1a", 0, 0, 0], ["Y", "1d", 0.5, 0.5, 0.2069], ["Ga", "1b", 0, 0.5, 0.8502], ["Ga", "1c", 0.5, 0, 0.3652], ["Ga", "2g", 0, 0.2595, 0.4648], ["Ga", "2h", 0.5, 0.2503, 0.7417]], "relaxed_in": "r²SCAN", "starting_structure": "a calculated one from the Alexandria database"}, "ground_state": {"method": "r²SCAN", "program": "dft", "energy_above_hull_meV_per_atom": 114, "magnetic_order": "none"}, "notes_on_the_results": {"notes": ["By Löwdin's projections, Ga2's p orbital along the axis of Vzz holds 0.73 electrons, and the two across it 0.70 each on average; Ga3's p orbital along the axis of Vzz holds 0.64 electrons, and the two across it 0.73 each on average; Ga4's p orbital along the axis of Vzz holds 0.75 electrons, and the two across it 0.66 each on average. These counts move charge from anions to cations, so they compare only between sites with like neighbours, and to about 0.03 electron. In our tests an imbalance of under 0.2 electron followed the gradient poorly.", "At Ca and Y, a coarser mesh of k-points may change the gradient by up to a quarter, or by 0.04 × 10²¹ V/m² where it is small."]}, "run_times": {"this_property": ["r²SCAN single point with electric field gradients, 2 runs (8 atoms): 11 s (1,232 k-points) and 33 s (2,520 k-points) on 16 vCPUs (AMD EPYC).", "r²SCAN single point (8 atoms, 588 k-points): 31 s on 4 vCPUs (AMD EPYC).", "Together these used 14 vCPU-minutes."]}}